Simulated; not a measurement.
{"formula": "Rb2AmO4", "space_group": "I4/mmm", "property": "refractive index and optical absorption", "method": {"name": "r²SCAN by independent particles, moved to HSE06's gap, without excitons, local fields, phonons or spin–orbit coupling", "program": "dft", "known_error": "We have no test on magnets, and in our tests on 54 other crystals with direct gaps over 1.2 eV, it missed the refractive index measured below the gap by 3% on average."}, "notes": ["Spin–orbit coupling, which is left out, splits a partly filled f shell, and may change the gap and this spectrum markedly.", "The onsets share the error of HSE06's gap. We have no test on such magnets, and in our tests on four magnetic dioxides of actinides HSE06 missed the measured gap by 0.3 eV on average.", "The remaining notes are on the crystal's structure and ground state.", "Nearly all the compounds of Am from which the hull is built are copies of like elements' compounds, so a missing competing phase is likelier than usual.", "A partly filled 5f shell has several states in r²SCAN, and a calculation can end in one that is up to 0.1 eV per atom above the lowest, with another gap and another ranking of the magnetic orders. In our tests against measurement, r²SCAN bound trivalent americium too weakly, by about 0.8 eV for each Am atom, and tetravalent by 0.4. So it can make americium divalent where it really isn't.", "r²SCAN puts the filled 5f levels of americium too high and the empty ones too low, so the real gap may be much wider than r²SCAN's, as it was by 1.5 to 2 eV in our tests of three dioxides.", "r²SCAN can choose the wrong magnetic order, or give one to a crystal that really has none."], "caution": "Some of these results are doubtful; see the notes after them.", "values": {"refractive_index_at_long_wavelengths": 2.12, "electronic_permittivity": 4.49, "refractive_index_at_589_nm": 2.52, "refractive_index_at_589_nm_by_polarisation": {"across c": 2.66, "along c": 2.21}, "birefringence_at_long_wavelengths": 0.326, "birefringence_at_589_nm": 0.977, "abbe_number": null, "onset_of_direct_absorption_at_1_per_μm_eV": 2.0, "onset_above_band_gap_eV": 0.34, "onset_of_direct_absorption_at_10_per_μm_eV": 2.35, "direct_absorption_at_589_nm_per_μm": 2.8, "efficiency_of_an_ideal_solar_cell_0.5_μm_thick_by_direct_absorption_percent": 17.7}, "structure": {"cell": {"a": 4.356, "c": 13.706}, "sites": [["Rb", "4e", 0, 0, 0.3522], ["Am", "2a", 0, 0, 0], ["O", "4c", 0, 0.5, 0], ["O", "4e", 0, 0, 0.1372]], "relaxed_in": "r²SCAN", "starting_structure": "a guess, made by putting other elements into another crystal's structure, with its cell estimated from like compounds, by learned potentials and a fit to DFT's volumes"}, "ground_state": {"method": "r²SCAN", "program": "dft", "energy_above_hull_meV_per_atom": 0, "magnetic_order": "antiferromagnetic"}, "notes_on_the_results": {"notes": ["Every transition is moved up by 1.25 eV, which makes the least direct gap 1.97 eV, as in HSE06. The band gap in HSE06 is 1.66 eV, and without phonons nothing is absorbed between the two.", "The transition across r²SCAN's least direct gap is forbidden or nearly so: its Kane energy 2|p|²/m is under 0.01 eV. The first transition at that point whose mean Kane energy is 1 eV or more lies 2.82 eV higher.", "Some polarisation reaches 1 per μm at 1.99 eV, and each has done so by 2.39 eV. But they don't all reach it at once until 2.83 eV. By axis, it is first reached at 1.99 eV across c and 2.39 eV along c.", "Up to 9 eV, the mean ε₂, smoothed by 0.1 eV, has 6 peaks, of which the lowest in energy and the most prominent are 4.2 at 2.5 eV, 3.3 at 4.7 eV, 3.4 at 5.9 eV and 4.1 at 8.0 eV.", "Light of 589 nm lies above the direct gap, so the index there is the real part of a complex one, which we haven't tested and which can change fast with the wavelength. The mean index doesn't rise from 656 nm to 486, where it is 2.37 and 2.29, so it has no Abbe number.", "Sunlight (AM1.5G) offers 23.6 mA/cm² above the band gap of 1.66 eV, of which a film 500 nm thick on a mirror, with no reflection at its front, absorbs 14.3 by direct transitions. With only the radiative loss of a perfect absorber with that gap, a film's efficiency would be 17.7%. With so indirect a gap a real film also absorbs with a phonon's help, as silicon does, and could be far more efficient. That is as uncertain as the absorption near the edge.", "The shift exceeds the gap that it corrects, so the strength of the absorption near the edge is uncertain. Where that absorption is strong, the index is uncertain too, even at long wavelengths. In a magnet one shift for all transitions is crude, and those within an ion's own shell, which colour many such crystals, are missing. With Am, spin–orbit coupling could lower the edge by anything from almost nothing to about 1.2 eV, and no value from this spectrum is corrected for that. If p, d or f levels of Am form a band edge, spin–orbit coupling mixes them, which can brighten a weak or forbidden transition, though not one that parity forbids, and can shrink the spread between polarisations. r²SCAN misplaces the f levels of Am, so the transitions from or to them are unreliable.", "The order of its spins splits polarisations that the given structure makes alike, so the spread of the onsets is unsure, and the birefringence may owe something to that order.", "The remaining notes are on the crystal's structure and ground state.", "One compound that might be among its lowest competing phases, Rb₈Am₉O₃₁ (structure by analogy, space group Pbcn, with 192 atoms in its primitive cell), went uncalculated, so the energy above the hull may be too low.", "The ground state's moments on americium are the spins alone, without the orbital moments that spin–orbit coupling brings. The real moments on americium, and their order, may be quite different, or they may vanish."]}, "run_times": {"this_property": ["HSE06 single point with band energies, 3 runs (14 atoms, 36 k-points, bands at 6 k-points, spin-polarised): 5.0 to 6.3 min each on 16 vCPUs (Intel Xeon), summing to 17 min.", "PBEsol+U single point, 7 runs (14 atoms, 12 k-points, spin-polarised): 7 to 15 s each on 4 vCPUs (Intel Xeon), summing to 83 s.", "PBEsol+U search for the lowest filling of the orbitals (14 atoms, 12 k-points, spin-polarised, light settings): 55 s on 4 vCPUs (Intel Xeon).", "HSE06 single point (14 atoms, 36 k-points, spin-polarised): 88 s on 16 vCPUs (AMD EPYC).", "r²SCAN single point with independent-particle optics, 2 runs (14 atoms, 144 k-points, spin-polarised): 13 s (1 k-point for the optics, 44 empty bands) and 22 min (76 empty bands, k·p interpolation between the k-points) on 16 vCPUs.", "Together these used 11 vCPU-hours."]}}